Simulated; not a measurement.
{"formula": "La4BiAs3", "space_group": "Pmmm", "property": "Bader charges", "method": {"name": "r²SCAN+rVV10, with Bader's analysis of the density", "program": "our DFT code", "known_error": "In our tests on over 100 crystals, our DFT code's and VASP's mean charges of an element differed by 0.01 e in the median, and by about 0.3 e at most, in perchlorates, where our DFT code's match a calculation with all the electrons."}, "notes": ["Sites are numbered by element in the order of the structure's list, and are given only where an element's atoms differ by 0.05 e or more.", "A Bader charge is not an oxidation state: in a salt it's usually smaller, and in an alloy it also counts how the atoms share the space.", "Our own script averages the atoms' charges, and gives any maximum of the density on a bond between two like atoms of a non-metal or metalloid to those atoms.", "Electrons between the atoms, as in an electride, count as an atom's unless the density has a maximum there.", "The values leave out spin–orbit coupling."], "caution": "The crystal's structure or ground state is in some doubt; see the notes after the results.", "structure": {"cell": {"a": 4.431, "b": 6.308, "c": 8.914}, "sites": [["La", "1a", 0, 0, 0], ["La", "1c", 0, 0, 0.5], ["La", "2t", 0.5, 0.5, 0.2651], ["Bi", "1e", 0, 0.5, 0], ["As", "1g", 0, 0.5, 0.5], ["As", "2s", 0.5, 0, 0.2529]], "relaxed_in": "r²SCAN+rVV10", "starting_structure": "a calculated one from the Alexandria database"}, "values": {"mean_charges_e": {"La": 1.65, "Bi": -1.49, "As": -1.7}, "charges_of_unlike_sites_e": {"La1": 1.64, "La2": 1.7, "La3": 1.63}, "mean_basin_volumes_Å3": {"La": 23.6, "Bi": 43.1, "As": 37.2}}, "ground_state": {"method": "r²SCAN+rVV10", "program": "our DFT code", "energy_above_hull_meV_per_atom": 37, "magnetic_order": "none"}, "notes_on_the_results": {"notes": ["The remaining notes are on the crystal's structure and ground state.", "The ground state's bands, in r²SCAN+rVV10, touch or overlap only slightly, and that functional can close a real gap.", "Spin–orbit coupling takes the ground state's density of states at the Fermi level from 0.04 to 0.07 per eV per atom."]}, "run_times": {"this_property": ["Our DFT code, r²SCAN+rVV10 single point with Bader charges (8 atoms, 336 k-points): 41 s on 4 vCPUs (AMD EPYC)."]}}